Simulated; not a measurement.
{"series": "recombinative desorption, as the cover of the other sites changes (reaction: Cl* + H* → HCl(g); crystal: Si; face: (001)-2×1; a guest atom: with one Sb atom in the nearest like top site that isn't bonded to the site; at the two atoms of one dimer (Si–Cl and Si–H))", "what_changes": "the cover of the other sites", "about": "These values are gathered from the members' own records, and the series may have further members that aren't given here. A pair of members is compared in the methods that have both. The methods disagree on it if two put it in opposite orders, each by more than any stated margin, and it's otherwise too close to tell if one is within that margin. Signs are counted likewise. A percentage is null where the mean size is within the margin. Agreement between methods doesn't show that they're right.", "quantities": [{"quantity": "the barrier from the lowest earlier minimum on the surface to the saddle, in eV", "methods_and_checks": ["Plane-wave PAW DFT on slabs in the DFT code, with no zero-point terms. A learned potential proposed the structures, r²SCAN+rVV10 converged them, and any other method is a single point on those. This sort of step missed our check against measurements. Against 6 measured barriers to the desorption of H₂ from Si, Ge and diamond, and of HCl and HBr from Ge, with zero-point terms added and the lowest of our mechanisms for each, r²SCAN+rVV10 was off by 0.33 eV on average (15% of their mean size), and too high in 4. On the same structures the error was 0.34 eV (15%) in HSE06-D3(BJ), 0.43 eV (19%) in rev-vdW-DF2, 0.49 eV (21%) in RPBE. Of 8 differences over 0.3 eV between those cases, r²SCAN+rVV10 had the right sign in 8, and was off by 0.63 eV (39%) on average. Most of the references rest on desorption peaks with an assumed prefactor, and are uncertain by about 15%. The largest misses, on diamond, are each for one mechanism. RPBE has no dispersion term, so can put a state that dispersion binds, as it does a large adsorbed molecule, far too high. The methods' agreement is therefore also counted without it."], "members": [{"member": "H", "note": "Its own record lists a doubt. Its saddle is very loose, or another motion's.", "r²SCAN+rVV10": 2.81, "HSE06-D3(BJ)": 2.72, "rev-vdW-DF2": 2.57, "RPBE": 2.53}, {"member": "none", "note": "Its own record lists a doubt. Its saddle is very loose, or another motion's.", "r²SCAN+rVV10": 2.69, "HSE06-D3(BJ)": 2.6, "rev-vdW-DF2": 2.45, "RPBE": 2.43}], "agreement": {"margin": 0.03, "all methods but RPBE": {"on_each_member's_sign": {"agree": 2, "disagree": 0}, "on_each_pair's_order": {"agree": 1, "disagree": 0}}, "all methods": {"on_each_member's_sign": {"agree": 2, "disagree": 0}, "on_each_pair's_order": {"agree": 1, "disagree": 0}}, "HSE06-D3(BJ) against r²SCAN+rVV10": {"on_each_member's_sign": {"agree": 2, "disagree": 0}, "on_each_pair's_order": {"agree": 1, "disagree": 0}, "mean_difference": -0.09, "mean_absolute_difference_as_percent_of_the_mean_size": 3.3, "mean_absolute_difference_in_changes_between_members_as_percent_of_their_mean_size": 0.0}, "rev-vdW-DF2 against r²SCAN+rVV10": {"on_each_member's_sign": {"agree": 2, "disagree": 0}, "on_each_pair's_order": {"agree": 1, "disagree": 0}, "mean_difference": -0.24, "mean_absolute_difference_as_percent_of_the_mean_size": 8.7, "mean_absolute_difference_in_changes_between_members_as_percent_of_their_mean_size": 0.0}, "RPBE against r²SCAN+rVV10": {"on_each_member's_sign": {"agree": 2, "disagree": 0}, "on_each_pair's_order": {"agree": 1, "disagree": 0}, "mean_difference": -0.27, "mean_absolute_difference_as_percent_of_the_mean_size": 9.8, "mean_absolute_difference_in_changes_between_members_as_percent_of_their_mean_size": 16.7}}}, {"quantity": "the largest rise on the whole way from the reactants to the products, any desorption included, in eV", "methods_and_checks": ["Plane-wave PAW DFT on slabs in the DFT code, with no zero-point terms. A learned potential proposed the structures, r²SCAN+rVV10 converged them, and any other method is a single point on those. This sort of step missed our check against measurements. Against 6 measured barriers to the desorption of H₂ from Si, Ge and diamond, and of HCl and HBr from Ge, with zero-point terms added and the lowest of our mechanisms for each, r²SCAN+rVV10 was off by 0.33 eV on average (15% of their mean size), and too high in 4. On the same structures the error was 0.34 eV (15%) in HSE06-D3(BJ), 0.43 eV (19%) in rev-vdW-DF2, 0.49 eV (21%) in RPBE. Of 8 differences over 0.3 eV between those cases, r²SCAN+rVV10 had the right sign in 8, and was off by 0.63 eV (39%) on average. Most of the references rest on desorption peaks with an assumed prefactor, and are uncertain by about 15%. The largest misses, on diamond, are each for one mechanism. RPBE has no dispersion term, so can put a state that dispersion binds, as it does a large adsorbed molecule, far too high. The methods' agreement is therefore also counted without it."], "members": [{"member": "H", "note": "Its own record lists a doubt.", "r²SCAN+rVV10": 3.07, "HSE06-D3(BJ)": 3.03, "rev-vdW-DF2": 2.82, "RPBE": 2.54}, {"member": "none", "note": "Its own record lists a doubt.", "r²SCAN+rVV10": 2.98, "HSE06-D3(BJ)": 2.92, "rev-vdW-DF2": 2.71, "RPBE": 2.43}], "agreement": {"margin": 0.03, "all methods but RPBE": {"on_each_member's_sign": {"agree": 2, "disagree": 0}, "on_each_pair's_order": {"agree": 1, "disagree": 0}}, "all methods": {"on_each_member's_sign": {"agree": 2, "disagree": 0}, "on_each_pair's_order": {"agree": 1, "disagree": 0}}, "HSE06-D3(BJ) against r²SCAN+rVV10": {"on_each_member's_sign": {"agree": 2, "disagree": 0}, "on_each_pair's_order": {"agree": 1, "disagree": 0}, "mean_difference": -0.05, "mean_absolute_difference_as_percent_of_the_mean_size": 1.7, "mean_absolute_difference_in_changes_between_members_as_percent_of_their_mean_size": 22.2}, "rev-vdW-DF2 against r²SCAN+rVV10": {"on_each_member's_sign": {"agree": 2, "disagree": 0}, "on_each_pair's_order": {"agree": 1, "disagree": 0}, "mean_difference": -0.26, "mean_absolute_difference_as_percent_of_the_mean_size": 8.6, "mean_absolute_difference_in_changes_between_members_as_percent_of_their_mean_size": 22.2}, "RPBE against r²SCAN+rVV10": {"on_each_member's_sign": {"agree": 2, "disagree": 0}, "on_each_pair's_order": {"agree": 1, "disagree": 0}, "mean_difference": -0.54, "mean_absolute_difference_as_percent_of_the_mean_size": 17.9, "mean_absolute_difference_in_changes_between_members_as_percent_of_their_mean_size": 22.2}}}, {"quantity": "the reaction energy, in eV", "methods_and_checks": ["Plane-wave PAW DFT on slabs in the DFT code, with no zero-point terms. A learned potential proposed the structures, r²SCAN+rVV10 converged them, and any other method is a single point on those. This sort of step missed our check against measurements. Against 6 measured barriers to the desorption of H₂ from Si, Ge and diamond, and of HCl and HBr from Ge, with zero-point terms added and the lowest of our mechanisms for each, r²SCAN+rVV10 was off by 0.33 eV on average (15% of their mean size), and too high in 4. On the same structures the error was 0.34 eV (15%) in HSE06-D3(BJ), 0.43 eV (19%) in rev-vdW-DF2, 0.49 eV (21%) in RPBE. Of 8 differences over 0.3 eV between those cases, r²SCAN+rVV10 had the right sign in 8, and was off by 0.63 eV (39%) on average. Most of the references rest on desorption peaks with an assumed prefactor, and are uncertain by about 15%. The largest misses, on diamond, are each for one mechanism. RPBE has no dispersion term, so can put a state that dispersion binds, as it does a large adsorbed molecule, far too high. The methods' agreement is therefore also counted without it."], "members": [{"member": "H", "note": "Its own record lists a doubt.", "r²SCAN+rVV10": 3.07, "HSE06-D3(BJ)": 3.03, "rev-vdW-DF2": 2.82, "RPBE": 2.49}, {"member": "none", "note": "Its own record lists a doubt.", "r²SCAN+rVV10": 2.98, "HSE06-D3(BJ)": 2.92, "rev-vdW-DF2": 2.71, "RPBE": 2.37}], "agreement": {"margin": 0.03, "all methods but RPBE": {"on_each_member's_sign": {"agree": 2, "disagree": 0}, "on_each_pair's_order": {"agree": 1, "disagree": 0}}, "all methods": {"on_each_member's_sign": {"agree": 2, "disagree": 0}, "on_each_pair's_order": {"agree": 1, "disagree": 0}}, "HSE06-D3(BJ) against r²SCAN+rVV10": {"on_each_member's_sign": {"agree": 2, "disagree": 0}, "on_each_pair's_order": {"agree": 1, "disagree": 0}, "mean_difference": -0.05, "mean_absolute_difference_as_percent_of_the_mean_size": 1.7, "mean_absolute_difference_in_changes_between_members_as_percent_of_their_mean_size": 22.2}, "rev-vdW-DF2 against r²SCAN+rVV10": {"on_each_member's_sign": {"agree": 2, "disagree": 0}, "on_each_pair's_order": {"agree": 1, "disagree": 0}, "mean_difference": -0.26, "mean_absolute_difference_as_percent_of_the_mean_size": 8.6, "mean_absolute_difference_in_changes_between_members_as_percent_of_their_mean_size": 22.2}, "RPBE against r²SCAN+rVV10": {"on_each_member's_sign": {"agree": 2, "disagree": 0}, "on_each_pair's_order": {"agree": 1, "disagree": 0}, "mean_difference": -0.595, "mean_absolute_difference_as_percent_of_the_mean_size": 19.7, "mean_absolute_difference_in_changes_between_members_as_percent_of_their_mean_size": 33.3}}}]}